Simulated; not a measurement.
{"formula": "Mg3ZnO4", "space_group": "Cmmm", "property": "point defect", "of": {"defect": "O vacancy", "site": ["O", "4h", 0.2452, 0, 0.5]}, "method": {"name": "DD-RSH-CAM supercell at one k-point, with the atoms held where r²SCAN left them after a search in PBEsol, and corrected for its size", "program": "VASP 6.6.1, with our DFT code for the band gap and the permittivities, and pydefect 0.10.1 for the correction", "known_error": "Seven anion vacancies' levels were 0.2 eV from measured ones on average."}, "notes": ["In our tests on nine oxides of Zn, Cd or main-group metals, DD-RSH-CAM's gap was always wider than the measured one, by 0.7 eV on average. So this gap may be too wide, and levels may lie nearer one edge or both than is given.", "The remaining notes are on the crystal's structure and ground state.", "The gap in r²SCAN is typically 20 to 30% too narrow, by our tests."], "caution": "Some of these results are doubtful; see the notes after them.", "structure": {"cell": {"a": 5.965, "b": 8.44, "c": 2.987}, "sites": [["Mg", "2a", 0, 0, 0], ["Mg", "4f", 0.25, 0.25, 0.5], ["Zn", "2b", 0.5, 0, 0], ["O", "4h", 0.2452, 0, 0.5], ["O", "4i", 0, 0.2473, 0]], "relaxed_in": "r²SCAN", "starting_structure": "a calculated one from the Alexandria database"}, "values": {"host_band_gap_eV": 7.15, "stable_charges": [2, 1, 0], "further_charges_may_be_stable": true, "transition_levels": [{"charges": "+2/+1", "above_valence_band_eV": 3.87, "below_conduction_band_eV": 3.28}, {"charges": "+1/0", "above_valence_band_eV": 4.5, "below_conduction_band_eV": 2.65}]}, "ground_state": {"method": "r²SCAN", "program": "our DFT code", "energy_above_hull_meV_per_atom": 24, "magnetic_order": "none"}, "notes_on_the_results": {"notes": ["Charges from +2 to 0 were calculated, in a supercell of 96 atoms whose images lie 10.3 Å apart. There, at one mean-value k-point, away from Γ, VASP relaxed seven defect structures with PBEsol, and then, with r²SCAN, the best at each charge that the defect held. A relaxation stops, often at its first step in the second functional, once it is predicted to gain under 4 meV more in the first or 8 meV in the second, and that gain is counted. One that runs out of steps may have up to 50 meV left. The size correction (after Kumagai and Oba) uses a static permittivity of 12.0 to 12.8 by axis. Of two sites it is on the one that is lowest at a charge of +2, by 0.44 eV in PBEsol. Its other charges were started only there, and on another site its levels may differ.", "VASP then ran DD-RSH-CAM on three of the defect's structures and on the perfect cell, with the atoms held. Those are the states that were stable in r²SCAN or might become so, and the hybrid hasn't tested any other charge. The valence-band top is the perfect cell's highest level, moved by r²SCAN's step from its k-point to the true top, and the gap of 7.1 eV is DD-RSH-CAM's by our DFT code. DD-RSH-CAM's share of exact exchange falls from 100% at short range to 30% at long range, which is the inverse of the crystal's electronic permittivity, and is half way between at 0.3 Å.", "As the Fermi level rises through the gap, the defect's charge goes from +2 to +1, then 0. (+2/+1) lies 3.87 eV above the valence-band top and 3.28 eV below the conduction-band bottom. (+1/0) lies 4.50 eV above the valence-band top and 2.65 eV below the conduction-band bottom. No negative state was found to be stable in the gap.", "Counting from the valence-band top, the study from r²SCAN's energies, in HSE06's gap of 5.3 eV, has (+2/+1) at 2.70 eV; (+1/0) at 3.17 eV. That puts (+2/+1) 2.59 eV and (+1/0) 2.12 eV below HSE06's conduction-band bottom.", "At a charge of +2, its 4 nearest Mg (at first 2.10 Å away) move about 0.2 Å outwards, and its 2 nearest Zn (at first 2.13 Å away) move about 0.15 Å outwards. At a charge of +1, with one unpaired electron, its 4 nearest Mg (at first 2.10 Å away) move about 0.1 Å outwards, and its 2 nearest Zn (at first 2.13 Å away) move by under 0.05 Å on average. At a charge of 0, its 4 nearest Mg (at first 2.10 Å away) move about 0.1 Å outwards, and its 2 nearest Zn (at first 2.13 Å away) move about 0.25 Å inwards.", "No run was made at a negative charge, since the search stops where PBEsol shows no level of the defect's own for more electrons, so such a state isn't ruled out.", "Another form of this crystal is 1 meV per atom lower, so this one may be unstable to a distortion that this supercell can't hold."]}, "run_times": {"this_property": ["Our DFT code, r²SCAN DFPT permittivity and Born charges with their ground state (8 atoms, 120 k-points, further k-points of its own for the field's response): 13 s on 4 vCPUs (AMD EPYC).", "Our DFT code, RPA@r²SCAN dielectric matrix at one q-point with its ground state (8 atoms, 9 k-points, 675 empty bands, 150 eV screening cutoff): 15 s on 4 vCPUs (Intel Xeon).", "Our DFT code, DD-RSH-CAM single point (8 atoms, 105 k-points): 16 s on 16 vCPUs (Intel Xeon).", "Our DFT code, DD-RSH-CAM's screened stand-in single point with band energies (8 atoms, 105 k-points, bands at 4 k-points): 27 s on 16 vCPUs (Intel Xeon).", "Our DFT code, r²SCAN single point (8 atoms, 120 k-points): 3 s on 4 vCPUs (AMD EPYC).", "Our DFT code, HSE06 single point with band energies (8 atoms, 105 k-points, bands at 4 k-points): 17 s on 16 vCPUs (Intel Xeon).", "Our DFT code, r²SCAN single point with band energies (8 atoms, 250 k-points, bands at 4 k-points): 4 s on 4 vCPUs (AMD EPYC).", "Our DFT code, r²SCAN DFPT Γ-point phonons, permittivity and Born charges with their ground state (8 atoms, 120 k-points, further k-points of its own for the field's response): 10 s on 16 vCPUs (AMD EPYC).", "pydefect, finite-size charge corrections, 9 runs: 2 to 3 s each on 4 vCPUs (AMD EPYC), summing to 22 s.", "Its runs, timed or not, include those on the perfect crystal, and the semilocal search for the defect's structures."]}}